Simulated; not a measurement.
{"title": "SiH₃(g) + H* → SiH₄(g), at a surface Si atom on H-covered 4H-SiC(0001)", "sort": "abstraction by a radical", "process": "epitaxy on 4H-SiC from the vapour, or its doping, pretreatment or contamination", "equation": "SiH₃(g) + H* → SiH₄(g)", "surface": "H-covered 4H-SiC(0001): the face that ends in Si. Each dangling bond bears H. The site is a surface Si atom. In the equation, * marks a group on the surface.", "molecules": ["the silyl radical"], "series": [{"series": "abstraction by a radical, as the reaction changes (crystal: 4H-SiC; face: (0001); cover of the other sites: H; at a surface Si atom)", "what_changes": "the reaction", "here": "SiH₃(g) + H* → SiH₄(g)"}, {"series": "abstraction by a radical, as the face changes (reaction: SiH₃(g) + H* → SiH₄(g); crystal: 4H-SiC; cover of the other sites: H)", "what_changes": "the face", "here": "(0001), at a surface Si atom"}], "method": {"slab": "The slab has 8 atomic layers, and was built at the bulk's r²SCAN+rVV10 lattice constants. Its lowest two layers are held, as is the underside's ending of H. The top's reconstruction and cover were chosen, and weren't tested against others. For this record DFT relaxed all but the 36 held atoms of the slab's 120 (Si₄₈C₄₈H₂₄), in a periodic cell of 10.65 by 10.65 Å at 120° (0.98 nm²) that is 25 Å high.", "dft": "Plane-wave PAW DFT in our DFT code, with a cutoff of 510 eV (around which the plane waves fade out), a 2×2 mesh of k-points shifted from Γ by 0.5 and 0.5 of a step, Gaussian smearing of 0.02 eV and a dipole correction. Each gas is one molecule in a box, at the same cutoff. Structures were converged on r²SCAN+rVV10's own forces, to 0.03 eV/Å unless a doubt says otherwise, by our optimiser, in which a learned potential only chooses the next point. Each energy is then a single point with a search for lower electronic states, magnetic ones included. The values in HSE06-D3(BJ), rev-vdW-DF2 and RPBE are such single points on r²SCAN+rVV10's structures, and not those methods' own minima or saddles. RPBE has no dispersion term, so can put a state that dispersion binds, as it does a large adsorbed molecule, far too high.", "search": "Paths were searched with the potential PET-MAD (PET-MAD-S 1.6, learned from r²SCAN without spin), with D3(BJ) added. From 1 choice of reacting atoms it relaxed 80 poses with the bonds half made, tried to climb from 7 of them to saddles, and drove the bonds from 10 other starts, and found 10 paths, repeats included. One of the lowest paths was then tried in DFT. Each saddle has a negative curvature in DFT, and was followed down on both sides. A lower path, or another reaction altogether, may exist. Any barrier between the gas and the path's start wasn't searched for in DFT.", "clusters": "A value “on a cluster” is the slab's in HSE06-D3(BJ), plus the named method's less HSE06-D3(BJ)'s on C3H13Si2, which is cut from each structure around the reacting atoms, with H on its 9 cut bonds. A gas is its own cluster. Those runs are our DFT code's, all-electron and scalar-relativistic, with the functionals in x2c-TZVPPall with added diffuse functions, and with no counterpoise correction. CCSD(T) is on restricted Hartree–Fock orbitals, with a frozen core and frozen natural orbitals, in x2c-TZVPPall, and MP2 adds the step to x2c-QZVPPall with diffuse functions, without extrapolating. Whatever the cluster leaves out, such as most of a molecule's binding by dispersion, stays the hybrid's. As a test of the cut, the change from r²SCAN+rVV10 to HSE06-D3(BJ) in the barrier differs by 0.01 eV between cluster and slab, or 3% of that value.", "zero_point_terms": "They are harmonic, from the vibrations of 9 atoms at and around the reacting bonds, with all the others held. Each is for r²SCAN+rVV10's own states, and needn't suit a method whose value is between others."}, "known_errors": ["This sort of step missed our check against measurements. Against 3 measured activation energies for an H atom to take hydrogen from silicon or diamond, with zero-point terms added and the lowest of our mechanisms for each, r²SCAN+rVV10 was off by 0.15 eV on average (131% of their mean size), and too low in each. Most of that error is diamond's, as silicon has almost no barrier.", "In 94 random steps of this kind, a second search with two to four times the tries found a path more than 0.1 eV lower, or one with no barrier, in 6, where barriers averaged 1.0 eV. Six slower ones hadn't ended, and neither search can find a mechanism that wasn't among its routes.", "On our structures, mostly of non-metals, VASP's single points repeated 133 of r²SCAN+rVV10's barriers to 0.008 eV on average (1% of their mean size), and 159 reaction energies to 0.012 eV (1%). A finer k-mesh moved such values by under 0.01 eV on average (under 1%), and by 0.17 eV at most.", "Energies are electronic ones, extrapolated to no smearing, with no zero-point, thermal or entropy terms and no spin–orbit coupling. They hold for this slab and coverage, and the slab's size wasn't varied for this case."], "doubts": ["Some of these results are doubtful; see the notes after them."], "reacting_bonds": {"site_and_mechanism": "the radical bonds to the H atom", "bonds_to_form": ["Si121–H119"], "bonds_to_break": ["Si5–H119"]}, "outcome": "One saddle was found on the path.", "values": [{"quantity": "barrier", "definition": "The energy of the saddle less that of the path's start.", "eV": {"r²SCAN+rVV10": 0.17, "CCSD(T) on a cluster": 0.38, "HSE06-D3(BJ)": 0.16, "rev-vdW-DF2": 0.1, "RPBE": 0.18, "ωB97M-V on a cluster": 0.31}, "agreement": "The slab's 3 methods with dispersion span 0.07 eV, or 41% of r²SCAN+rVV10's value.", "zero_point_term_to_add_eV": {"r²SCAN+rVV10": -0.1}}, {"quantity": "saddle's energy from the gas", "definition": "The energy of the saddle less that of the reactants apart. It's negative where the saddle lies below the gas's level.", "eV": {"r²SCAN+rVV10": 0.03, "CCSD(T) on a cluster": 0.17, "HSE06-D3(BJ)": -0.08, "rev-vdW-DF2": -0.06, "RPBE": 0.24, "ωB97M-V on a cluster": 0.1}, "agreement": "The slab's 3 methods with dispersion lie on both sides of zero, and span 0.11 eV.", "zero_point_term_to_add_eV": {"r²SCAN+rVV10": -0.08}}, {"quantity": "reverse barrier", "definition": "The energy of the saddle less that of the path's end.", "eV": {"r²SCAN+rVV10": 0.22, "CCSD(T) on a cluster": 0.31, "HSE06-D3(BJ)": 0.15, "rev-vdW-DF2": 0.18, "RPBE": 0.36, "ωB97M-V on a cluster": 0.24}, "agreement": "The slab's 3 methods with dispersion span 0.07 eV, or 32% of r²SCAN+rVV10's value.", "zero_point_term_to_add_eV": {"r²SCAN+rVV10": -0.11}}, {"quantity": "largest rise", "definition": "Each method's own largest rise from one state to a later one, between the reactants and the products, among the states that it calculated. In r²SCAN+rVV10 it's from the path's start to the saddle.", "eV": {"r²SCAN+rVV10": 0.17, "CCSD(T) on a cluster": 0.38, "HSE06-D3(BJ)": 0.2, "rev-vdW-DF2": 0.13, "RPBE": 0.24, "ωB97M-V on a cluster": 0.31}, "agreement": "The slab's 3 methods with dispersion span 0.07 eV, or 41% of r²SCAN+rVV10's value.", "zero_point_term_to_add_eV": {"r²SCAN+rVV10": -0.1}}, {"quantity": "adsorption energy", "definition": "The energy of the path's start less that of the reactants apart. It's negative where the gas binds, before it reacts. Only places near the reacting sites were searched.", "eV": {"r²SCAN+rVV10": -0.14, "CCSD(T) on a cluster": -0.21, "HSE06-D3(BJ)": -0.24, "rev-vdW-DF2": -0.16, "RPBE": 0.06, "ωB97M-V on a cluster": -0.21}, "agreement": "The slab's 3 methods with dispersion agree on the sign, and span 0.10 eV, or 71% of r²SCAN+rVV10's value. RPBE, without dispersion, has the opposite sign to r²SCAN+rVV10.", "zero_point_term_to_add_eV": {"r²SCAN+rVV10": 0.01}}, {"quantity": "reaction energy", "definition": "The energy of the products apart less that of the reactants apart. It's negative where the step releases energy. The surface after was relaxed from this path's end, and may not be in its lowest form.", "eV": {"r²SCAN+rVV10": -0.08, "CCSD(T) on a cluster": -0.01, "HSE06-D3(BJ)": -0.04, "rev-vdW-DF2": -0.11, "RPBE": -0.17, "ωB97M-V on a cluster": 0.0}, "agreement": "The slab's 3 methods with dispersion agree on the sign, and span 0.07 eV. RPBE, without dispersion, has the same sign as r²SCAN+rVV10.", "zero_point_term_to_add_eV": {"r²SCAN+rVV10": 0.03}}, {"quantity": "reaction energy before anything leaves", "definition": "The energy of the path's end less that of the reactants apart.", "eV": {"r²SCAN+rVV10": -0.19, "CCSD(T) on a cluster": -0.15, "HSE06-D3(BJ)": -0.23, "rev-vdW-DF2": -0.25, "RPBE": -0.12, "ωB97M-V on a cluster": -0.14}, "agreement": "The slab's 3 methods with dispersion agree on the sign, and span 0.06 eV, or 32% of r²SCAN+rVV10's value. RPBE, without dispersion, has the same sign as r²SCAN+rVV10.", "zero_point_term_to_add_eV": {"r²SCAN+rVV10": 0.03}}, {"quantity": "desorption energy of what leaves", "definition": "The energy of the products apart less that of the path's end. It includes the surface's relaxation afterwards, and no barrier to it was searched for.", "eV": {"r²SCAN+rVV10": 0.11, "CCSD(T) on a cluster": 0.14, "HSE06-D3(BJ)": 0.19, "rev-vdW-DF2": 0.13, "RPBE": -0.05, "ωB97M-V on a cluster": 0.14}, "agreement": "The slab's 3 methods with dispersion agree on the sign, and span 0.08 eV, or 73% of r²SCAN+rVV10's value. RPBE, without dispersion, has the opposite sign to r²SCAN+rVV10.", "zero_point_term_to_add_eV": {"r²SCAN+rVV10": 0.0}}], "rate_constants": {"about": "log₁₀ of rates in s⁻¹ over one saddle at one site, by harmonic transition-state theory. Each takes its method's energies, and r²SCAN+rVV10's quantum vibrations of the atoms that the zero-point terms cover, with those under 50 cm⁻¹ raised to that. The spread is that of the methods with dispersion. It isn't the whole error, since tunnelling, other paths, anharmonic motion and the other atoms' entropy are left out. None is given where a barrier is too low for the theory, or from a molecule that the method binds by under 3kT. They haven't been checked against measurements, and aren't rates of growth or etching.", "tables": [{"of": "From the gas over the saddle. It's for a free site and an ideal gas at 1 Torr, and holds while adsorbed molecules mostly desorb again. None is given where they would mostly fill the site.", "rates": [{"celsius": 1100, "log10_per_second": {"r²SCAN+rVV10": null, "CCSD(T) on a cluster": 4.5, "HSE06-D3(BJ)": null, "rev-vdW-DF2": null, "RPBE": 4.3, "ωB97M-V on a cluster": null}}]}]}, "states": {"about": "All of these are r²SCAN+rVV10's, unless a key names another method. An atom's number is its place in the cell, and a bonded neighbour is any atom within about 1.3 times the sum of the covalent radii, which at a saddle can be a mere contact. Energies count from the surface before the step, with any arriving gas far away. An imaginary wavenumber is from DFT's curvature along a direction that the optimiser's model gave, so its size is a lower limit. Stiff vibrations are the harmonic ones above 1300 cm⁻¹, of the atoms around the reacting bonds alone. Atoms' moments are Hirshfeld's. A slab's gap and edges are those of the whole thin slab at its k-points, surface states and underside included, so they aren't the material's own. Those points omit Γ, so they can overstate even the slab's gap, and serve only to compare states. Where a molecule has no bound empty level, its LUMO is a state of its box. The dipole is the whole cell's, and is positive where its positive end is on top.", "in_order": [{"state": "the surface before the step", "is": "a minimum", "lengths_Å": {"Si5–H119": 1.49}, "stiff_vibrations_per_cm": [2171], "bonded_neighbours_Å": {"Si5": "H119 1.49, C18 1.88, C19 1.88, C15 1.88", "H119": "Si5 1.49"}, "bader_charges_e": {"Si5": 2.86, "H119": -0.69}, "gap_eV": {"r²SCAN+rVV10": 3.15, "HSE06-D3(BJ)": 3.76}, "band_edges_from_the_vacuum_eV": {"r²SCAN+rVV10": {"highest_filled": -6.18, "lowest_empty": -3.02}, "HSE06-D3(BJ)": {"highest_filled": -6.55, "lowest_empty": -2.79}}, "dipole_e_Å": -0.99}, {"state": "the arriving gas", "is": "a molecule of SiH₃", "stiff_vibrations_per_cm": [2203, 2240, 2241], "bonded_neighbours_Å": {"Si121": "H124 1.48, H122 1.48, H123 1.48"}, "bader_charges_e": {"Si121": 2.07}, "moments_muB": {"molecule": 1.0, "Si121": 0.86}, "homo_lumo_gap_eV": {"r²SCAN+rVV10": 2.72, "HSE06-D3(BJ)": 3.07}}, {"state": "the path's start", "is": "a minimum", "energy_eV": -0.14, "lengths_Å": {"Si121–H119": 3.15, "Si5–H119": 1.49}, "stiff_vibrations_per_cm": [2158, 2193, 2228, 2230], "bonded_neighbours_Å": {"Si5": "H119 1.49, C19 1.88, C15 1.88, C18 1.88", "H119": "Si5 1.49", "Si121": "H124 1.48, H123 1.48, H122 1.48"}, "bader_charges_e": {"Si5": 2.86, "H119": -0.69, "Si121": 2.08, "sum over the atoms from the gas": 0.01}, "moments_muB": {"cell": 1.0, "Si121": 0.75}, "gap_eV": {"r²SCAN+rVV10": 2.33, "HSE06-D3(BJ)": 2.79}, "dipole_e_Å": -1.03}, {"state": "the saddle", "is": "a saddle", "energy_eV": 0.03, "lengths_Å": {"Si121–H119": 1.83, "Si5–H119": 1.71}, "angles_deg": {"Si5–H119–Si121": 178}, "imaginary_wavenumber_per_cm": 773, "stiff_vibrations_per_cm": [2195, 2227, 2228], "bonded_neighbours_Å": {"Si5": "H119 1.71, C15 1.88, C19 1.88, C18 1.88", "H119": "Si5 1.71, Si121 1.83", "Si121": "H122 1.48, H124 1.48, H123 1.48, H119 1.83"}, "bader_charges_e": {"Si5": 2.52, "H119": -0.52, "Si121": 2.25}, "moments_muB": {"cell": 1.0, "Si121": 0.42, "Si5": 0.24}, "gap_eV": {"r²SCAN+rVV10": 1.13, "HSE06-D3(BJ)": 1.54}, "dipole_e_Å": -1.02}, {"state": "the path's end", "is": "a minimum", "energy_eV": -0.19, "lengths_Å": {"Si121–H119": 1.49, "Si5–H119": 2.95}, "stiff_vibrations_per_cm": [2171, 2233, 2239, 2240], "bonded_neighbours_Å": {"Si5": "C15 1.88, C19 1.88, C18 1.88", "H119": "Si121 1.49", "Si121": "H124 1.48, H123 1.48, H122 1.48, H119 1.49"}, "bader_charges_e": {"Si5": 2.18, "H119": -0.7, "Si121": 2.75}, "moments_muB": {"cell": 1.0, "Si5": 0.54}, "gap_eV": {"r²SCAN+rVV10": 1.67, "HSE06-D3(BJ)": 2.08}, "dipole_e_Å": -0.98}, {"state": "the surface after the step", "is": "a minimum", "bonded_neighbours_Å": {"Si5": "C15 1.88, C18 1.88, C19 1.88"}, "bader_charges_e": {"Si5": 2.16}, "moments_muB": {"cell": 1.0, "Si5": 0.59}, "gap_eV": {"r²SCAN+rVV10": 1.75, "HSE06-D3(BJ)": 2.18}, "band_edges_from_the_vacuum_eV": {"r²SCAN+rVV10": {"highest_filled": -5.32, "lowest_empty": -3.57}, "HSE06-D3(BJ)": {"highest_filled": -5.56, "lowest_empty": -3.38}}, "dipole_e_Å": -1.0}, {"state": "the leaving gas", "is": "a molecule of SiH₄", "lengths_Å": {"Si121–H119": 1.48}, "stiff_vibrations_per_cm": [2238, 2242, 2243, 2243], "bonded_neighbours_Å": {"H119": "Si121 1.48", "Si121": "H123 1.48, H122 1.48, H124 1.48, H119 1.48"}, "bader_charges_e": {"H119": -0.69, "Si121": 2.77}, "homo_lumo_gap_eV": {"r²SCAN+rVV10": 8.81, "HSE06-D3(BJ)": 9.02}}]}, "structures": {"about": "Positions in Å of the reacting groups and the atoms that hold them, with the vacuum along +z. The slab is periodic in its plane, so two bonded atoms may be printed a cell apart. The minima and saddles are r²SCAN+rVV10's.", "the path's start": "Si5 1.77 3.07 15.24; C15 0.89 1.54 14.62; C18 3.55 3.08 14.63; C19 0.89 4.61 14.62; H119 1.77 3.07 16.74; Si121 3.63 3.17 19.28; H122 2.84 4.38 19.63; H123 5.05 3.32 19.67; H124 3.03 1.95 19.87", "the saddle": "Si5 1.77 3.07 15.22; C15 0.88 1.53 14.62; C18 3.56 3.08 14.62; C19 0.89 4.62 14.62; H119 1.84 3.08 16.94; Si121 1.95 3.11 18.77; H122 1.24 4.33 19.20; H123 3.36 3.14 19.22; H124 1.26 1.90 19.28", "the path's end": "Si5 1.77 3.08 15.21; C15 0.88 1.53 14.62; C18 3.56 3.07 14.62; C19 0.88 4.62 14.62; H119 1.86 3.09 18.16; Si121 1.88 3.10 19.64; H122 1.18 4.30 20.14; H123 3.29 3.11 20.12; H124 1.20 1.88 20.15"}, "notes_on_the_results": {"doubts": ["One of the potential's lowest adsorbed complexes reacted as DFT relaxed it, by this step or another, so there may be a way with no barrier, or a deeper well before the saddle."]}, "run_times": ["relaxations with the learned potential PET-MAD and D3(BJ) (120 atoms): 16 s on 8 vCPUs (Intel Xeon).", "search for the step's paths with the learned potential PET-MAD and D3(BJ) (124 atoms): 440 s on 16 vCPUs (Intel Xeon).", "r²SCAN+rVV10 relaxation in our DFT code, with the learned potential PET-MAD choosing the steps, 3 runs (119 to 124 atoms): 25 to 218 s each on 16 vCPUs (AMD EPYC).", "r²SCAN+rVV10 single point in our DFT code, with a search for lower electronic states, 6 runs (119 to 124 atoms): 63 to 97 s each on 16 vCPUs (AMD EPYC).", "r²SCAN+rVV10 relaxation of a molecule in our DFT code, with the learned potential PET-MAD choosing the steps, 2 runs (4 to 5 atoms): 30 to 36 s each on 8 vCPUs (AMD EPYC).", "r²SCAN+rVV10 single point of a molecule in our DFT code, with a search for lower electronic states, 2 runs (4 to 5 atoms): 18 to 29 s each on 8 vCPUs (AMD EPYC).", "r²SCAN+rVV10 search for saddles and their ends in our DFT code, with the learned potential PET-MAD choosing the steps (124 atoms): 1,266 s on 16 vCPUs (AMD EPYC).", "rev-vdW-DF2 single point of a molecule in our DFT code, with a search for lower electronic states, 2 runs (4 to 5 atoms): 13 to 20 s each on 8 vCPUs (AMD EPYC).", "RPBE single point of a molecule in our DFT code, with a search for lower electronic states, 2 runs (4 to 5 atoms): 8 to 12 s each on 8 vCPUs (AMD EPYC).", "HSE06-D3(BJ) single point of a molecule in our DFT code, with a search for lower electronic states, 2 runs (4 to 5 atoms): 10 to 25 s each on 8 vCPUs (AMD EPYC).", "rev-vdW-DF2 single point in our DFT code, with a search for lower electronic states (120 atoms): 41 s on 16 vCPUs (AMD EPYC).", "RPBE single point in our DFT code, with a search for lower electronic states (120 atoms): 37 s on 16 vCPUs (AMD EPYC).", "HSE06-D3(BJ) single point in our DFT code, with a search for lower electronic states (120 atoms): 16 s on one H200.", "rev-vdW-DF2 single points on 4 structures in our DFT code, with a search for lower electronic states (124 atoms): 225 s on 16 vCPUs (AMD EPYC).", "RPBE single points on 4 structures in our DFT code, with a search for lower electronic states (124 atoms): 172 s on 16 vCPUs (AMD EPYC).", "HSE06-D3(BJ) single points on 4 structures in our DFT code, with a search for lower electronic states (124 atoms): 55 s on one H200.", "r²SCAN+rVV10 force constants by finite differences in our DFT code, 5 runs (119 to 124 atoms): 174 to 605 s each on 16 vCPUs (AMD EPYC).", "r²SCAN+rVV10 force constants by finite differences in our DFT code, 2 runs (4 to 5 atoms): 107 to 109 s each on 8 vCPUs (AMD EPYC).", "single points of a molecule or a capped cluster in HSE06-D3(BJ), ωB97M-V, r²SCAN+rVV10, in a triple-zeta basis, in our DFT code, 7 runs (4 to 18 atoms): 4 to 18 s each on 8 vCPUs (AMD EPYC).", "CCSD(T) of a molecule or a capped cluster in a triple-zeta basis, with MP2 in a quadruple-zeta one, in our DFT code, 7 runs (4 to 18 atoms): 4 to 352 s each on 8 vCPUs (AMD EPYC)."]}